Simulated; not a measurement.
{"formula": "Sc8Fe2Pt", "space_group": "C2/m", "property": "relaxed structure and formation energy", "method": {"name": "r²SCAN", "program": "dft", "known_error": "On magnetic metals in our tests, it missed measured formation enthalpies by 0.08 eV per atom and volumes by 2% on average. Its competing phases and elements may have used any of our builds. Put on one zero, their energies agreed within 0.13 meV per atom in nine of ten, but about one magnetic run in fifty ended in another state."}, "notes": ["A learned potential took the relaxation's first steps, and DFT finished it. No distortion of lower symmetry was looked for, except any that an order of spins or orbitals brings, so the crystal may be unstable against one.", "The values with spin–orbit coupling rest on a further run, with no atom moved and the spins started along c. All the others leave it out.", "The hull is built from a list of measured and predicted phases of these elements, in the same method. Most of those were relaxed by a learned potential and then loosely by DFT, which in a few left the potential's cell as it was.", "In our tests the cohesive energies of 22 transition metals missed by 0.4 eV per atom on average, and a compound carries its elements' errors in proportion.", "The states at the Fermi level are averaged over about 0.1 eV.", "A label such as Sc1 counts that element's sites, in the structure's order.", "The formation energy is relative to hcp Sc (ferromagnetic in r²SCAN, unlike the real metal; the moments lower that metal by about 40 meV per Sc atom), ferromagnetic bcc Fe and fcc Pt.", "Our list of phases has no other structure of this formula, so none was compared.", "r²SCAN puts the magnetic metals Cr, Fe and Co too low in energy beside many of their compounds, so one that has been made can seem unstable, most of all where that element is among its competing phases. In our tests, the formation energies of CoSb, Co₂P, Zr₂Co, HfCo₂, FeGe, FeSi and Cr₃Si lay about 0.1 to 0.2 eV per atom above measured ones, but those of Pt's alloys with Cr or Fe (CrPt₃, FePt, FePt₃ and Fe₃Pt) lay about as far below.", "r²SCAN can give a metal moments that are too large, or that the real one lacks, and can choose the wrong order."], "structure": {"cell": {"a": 7.98, "b": 11.799, "c": 5.044, "beta": 106.81}, "sites": [["Sc", "4g", 0, 0.2236, 0], ["Sc", "4i", 0.3675, 0, 0.1856], ["Sc", "8j", 0.1995, 0.1309, 0.595], ["Fe", "4h", 0, 0.3143, 0.5], ["Pt", "2a", 0, 0, 0]], "relaxed_in": "r²SCAN", "before_relaxation": {"source": "a calculated one from the Alexandria database", "space_group": "C2/m", "cell": {"a": 7.943, "b": 11.527, "c": 5.05, "beta": 105.35}, "sites": [["Sc", "4g", 0, 0.231, 0], ["Sc", "4i", 0.3692, 0, 0.1879], ["Sc", "8j", 0.1964, 0.1324, 0.5906], ["Fe", "4h", 0, 0.3153, 0.5], ["Pt", "2a", 0, 0, 0]]}}, "values": {"formation_energy_eV_per_atom": -0.163, "energy_above_hull_meV_per_atom": 167, "cohesive_energy_eV_per_atom": 4.46, "band_gap_eV": 0.0, "states_at_fermi_level_per_eV_per_atom": 0.81, "unenhanced_sommerfeld_coefficient_mJ_per_K2_per_mol_of_atoms": 1.9, "density_g_per_cm3": 4.87, "volume_Å3_per_atom": 20.66, "magnetic_order": "antiferromagnetic", "kind_of_order_is_decided_in_this_method": true, "net_moment_μB_per_formula_unit": 0.0, "formation_energy_with_spin_orbit_eV_per_atom": -0.162, "band_gap_with_spin_orbit_eV": 0.0, "states_at_fermi_level_with_spin_orbit_per_eV_per_atom": 0.79, "dimensions_of_bonding": 3, "is_polar": false, "nearest_neighbours_Å": {"Sc–Pt": 2.64, "Sc–Fe": 2.65}, "neighbours": {"Sc1": "1 Pt at 2.64 Å, 2 Fe at 2.74 Å and 8 Sc (6 at 3.13 to 3.17 and 2 at 3.63 Å)", "Sc2": "2 Fe at 2.73 Å, 1 Pt at 2.81 Å and 10 Sc at 3.17 to 3.65 Å", "Sc3": "2 Fe at 2.65 and 2.66 Å (107° apart), 9 Sc at 3.05 to 3.65 Å and 2 Pt at 3.31 and 3.34 Å", "Fe": "8 Sc at 2.65 to 2.74 Å [square antiprism]", "Pt": "12 Sc (4 at 2.64 to 2.81 and 8 at 3.31 to 3.34 Å) [distorted cuboctahedron]"}, "lowest_mixture_of_other_formulas": [{"formula": "Sc", "share_of_atoms": 0.455}, {"formula": "ScFe2", "space_group": "Fd-3m", "share_of_atoms": 0.273, "formation_energy_eV_per_atom": -0.164, "structure_is_from": "the Materials Project"}, {"formula": "Sc2Pt", "space_group": "Pnma", "share_of_atoms": 0.273, "formation_energy_eV_per_atom": -1.047, "structure_is_from": "the Materials Project"}], "energy_above_that_mixture_meV_per_atom": 167}, "run_times": {"relaxation_and_ground_state": ["The learned potential PET-OMat, first guess at the structure, which DFT may not use (11 atoms): 11 s on 4 vCPUs (Intel Xeon).", "r²SCAN single point, 2 runs (11 atoms): 26 s (160 k-points, light settings) and 35 s (45 k-points, spin-polarised) on 4 vCPUs (Intel Xeon).", "r²SCAN single point, 22 runs (spin-polarised): from 10 s (11 atoms, 160 k-points, light settings) to 58 s (22 atoms, 80 k-points, light settings) on 16 vCPUs, summing to 9.4 min.", "r²SCAN relaxation, 2 runs (spin-polarised): 43 s (11 atoms, 200 k-points, 9 steps) and 3.3 min (22 atoms, 96 k-points, 8 steps) on 16 vCPUs.", "r²SCAN single point, 3 runs (11 atoms, spin-polarised, light settings): from 15 s (150 k-points) to 26 s (144 k-points) on 16 vCPUs, summing to 62 s.", "r²SCAN single point with band energies (22 atoms, 245 k-points, bands at 170 k-points, spin-polarised): 1.8 min on 16 vCPUs (AMD EPYC).", "r²SCAN single point with density of states (22 atoms, 45 k-points, 360-point k-mesh for the density of states, spin-polarised): 1.7 min on 16 vCPUs (Intel Xeon).", "r²SCAN+SOC single point with density of states (22 atoms, 45 k-points, 360-point k-mesh for the density of states): 2.1 min on 16 vCPUs (AMD EPYC).", "Together these used 5.4 vCPU-hours."]}}